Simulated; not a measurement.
{"film": "amorphous InGaZnO₄ (cooled at 270 K/ps)", "defect": "one added H", "method": "Plane-wave PAW DFT in VASP 6.6.1, with the potentials In_d, Ga_d_GW, Zn, O and H, at 450 eV, in a periodic amorphous cell of about 72 metal atoms, made self-consistent at the one k-point (¼, ¼, ¼). Each run begins with a rough one in PBEsol, which in a charged cell gives a BRMIX warning, as it starts from neutral atoms. Every run is a single point at a structure that r²SCAN relaxed in our DFT code, in a cell that a learned potential had quenched. A defect's structure is a minimum from a search about one site. It needn't be the lowest there, nor its charge the stable one. The cell has one defect for about 100 O, and a uniform background cancels any charge. Its O are matched to the perfect film's by the least movement, which also names any vacant site, and a distance from the defect is from the nearest of that site and its H. r²SCAN and LAK are meta-GGAs, and HSE06 is a screened hybrid. A hyperfine coupling, as ESR or ENDOR sees it, is between the cell's one unpaired electron and a nucleus, with the atoms at rest, scalar relativity and no spin–orbit coupling. It has an isotropic (Fermi contact) part and a dipolar one, and its principal values include both. The core's polarisation is included for O, and left out for the metals. The nuclear g-factors are 5.586 for ¹H, −0.758 for ¹⁷O, 1.231 for ¹¹⁵In, 1.344 for ⁶⁹Ga and 0.350 for ⁶⁷Zn, from PySCF's table. An atom's spin is that within its own sphere, so the atoms' spins add up to less than one, and H's small sphere holds only about 37% of a neutral H atom's. The spread is the share of the atoms over which the spin lies, by the participation ratio of their spins' sizes. The pattern's standard deviation is that in field of all the ESR lines together, resolved splittings included, from the couplings of all the cell's In, Ga and H, taken as those isotopes, over all directions, at a g of 2 and in a much greater field. It isn't one line's width, and where one nucleus gives most of it, ESR may see separate lines. In, Ga and Zn count as bonded to O within 2.65, 2.35 and 2.5 Å, and to H within 2.45, 2.2 and 2.25, and H to O within 1.3.", "film's_making": "The film is modelled by 8 cubic, periodic and stoichiometric cells of 168 atoms, with no surface and no hydrogen of their own. A learned potential cooled each from a melt, at 270 K/ps from 1,900 to 700 K, at no pressure. r²SCAN relaxed the cells to zero pressure, though a cube keeps a shear stress of about 1 GPa, and aged them: it put a vacancy (neutral, and +2) or a proton at each O, or a hydride beside each metal atom, relaxed, undid that and relaxed again, and kept any form that was over 0.04 eV lower with no O–O or metal–metal bond. A wider search can still find lower ones. A sputtered or ALD film isn't made so, and its structure may differ.", "known_errors": "Such a form is almost never the stable one, and many sites have none. Of about 2,100, 99% lay over the mean of the two neighbouring charges in HSE06, and a neutral H atom by 1.7 to 3.2 eV. In eight small radicals in r²SCAN, each element's largest principal values were on average within 3% of those of PySCF with all electrons. In another, whose spin lies in a p orbital of O, r²SCAN's isotropic part there was 50% too large, and HSE06's 4%. At a Zn with spin in its d shell, the core's term that is left out can exceed the isotropic coupling. In six defects' cells in r²SCAN, four k-points moved the largest isotropic coupling by at most 3%, though in three the gap closed, so a larger cell, which wasn't tried, might not hold the electron so. LAK's and HSE06's values are at r²SCAN's structure, and would differ at their own. No second code has repeated a film.", "lab_check": "Against the largest principal values at ten nuclei, of interstitial Zn in ZnSe, H in CaF₂, muonium in MgO and the radicals ZnH, GaO and InO, HSE06's median miss was 5%, with eight within 30%, which passes our bars of 15% and three quarters. r²SCAN's was 5%, and LAK's 6%. But the only Ga and In among them, in GaO and InO, were 46 and 68% too small in HSE06, 30 and 44% in r²SCAN, and 10 and 12% in LAK. We found no measured coupling of a vacancy, or in a film.", "series": "Hyperfine couplings: added H atoms in amorphous InGaZnO₄ (cooled at 270 K/ps)", "cell": {"name": "cell 2, site 146", "atoms_with_no_defect": "In24 Ga24 Zn24 O96", "side_Å": 13.05, "film's_density_g/cm³": 5.75}, "charge": "0", "hydrogen_is": "H on metal", "about_this_form": ["This form is a minimum in r²SCAN, but not in HSE06. Relaxing it in HSE06 in our DFT code led to another structure, with a move of 2.0 Å and a formation energy about 2.1 eV lower, whose highest electron lies in the conduction band. All values here, HSE06's included, are at r²SCAN's structure."], "electrons": "one fewer than O²⁻, OH⁻, H⁻ and H₂ need, as with a neutral H atom or a hole on O", "spin's_spread": {"r²SCAN": 0.049, "LAK": 0.049, "HSE06": 0.041}, "atom_with_the_most_spin_in_its_sphere": {"r²SCAN": "H 168", "LAK": "H 168", "HSE06": "H 168"}, "nuclei,_which_are_any_H_and_the_atoms_with_the_most_spin_or_contact_density": [{"nucleus": "¹H of atom 168", "neighbours_(and_how_many_O_each_metal_has)": "Zn at 1.79 Å (4 O), In at 2.06 Å (4 O); nearest O at 2.43 and 2.52 Å", "spin_in_s,_p_and_d": {"r²SCAN": "0.174 0.001 0.000", "LAK": "0.170 0.001 0.000", "HSE06": "0.207 0.000 0.000"}, "isotropic_coupling_MHz": {"HSE06": 785}, "principal_values_MHz": {"HSE06": [782, 784, 789]}}, {"nucleus": "¹⁷O of atom 92", "neighbours_(and_how_many_O_each_metal_has)": "Zn at 1.89 Å (4 O), Zn at 1.90 Å (4 O), In at 2.06 Å (5 O)", "from_the_defect_Å": 2.43, "in_the_perfect_film": "Zn at 1.88 Å (4 O), Zn at 1.89 Å (4 O), In at 2.04 Å (5 O)", "moved_from_there_Å": 0.13, "spin_in_s,_p_and_d": {"r²SCAN": "0.004 0.119 0.000", "LAK": "0.004 0.126 0.000", "HSE06": "0.004 0.124 0.000"}, "isotropic_coupling_MHz": {"HSE06": -26.8}, "principal_values_MHz": {"HSE06": [-2.8, -3.0, -74.5]}}, {"nucleus": "¹⁷O of atom 167", "from_the_defect_Å": 2.52, "in_the_perfect_film": "In at 2.10 Å (5 O), In at 2.17 Å (5 O), Zn at 2.19 Å (5 O), In at 2.28 Å (6 O)", "moved_from_there_Å": 0.13, "spin_in_s,_p_and_d": {"r²SCAN": "0.003 0.117 0.000", "LAK": "0.003 0.118 0.000", "HSE06": "0.003 0.124 0.000"}, "isotropic_coupling_MHz": {"HSE06": -17.3}, "principal_values_MHz": {"HSE06": [6.3, 6.7, -64.8]}}, {"nucleus": "⁶⁷Zn of atom 63", "neighbours": "O at 1.87, 1.90, 1.96 and 2.12 Å; H at 1.79 Å; nearest metal In at 3.06 Å", "from_the_defect_Å": 1.79, "in_the_perfect_film": "O at 1.86, 1.89, 1.94 and 2.15 Å; nearest metal In at 3.03 Å", "moved_from_there_Å": 0.25, "spin_in_s,_p_and_d": {"r²SCAN": "-0.013 -0.009 0.098", "LAK": "-0.014 -0.012 0.108", "HSE06": "-0.014 -0.009 0.083"}, "isotropic_coupling_MHz": {"HSE06": -63.3}, "principal_values_MHz": {"HSE06": [-49.1, -60.4, -80.3]}}, {"nucleus": "¹¹⁵In of atom 17", "neighbours": "O at 2.10, 2.10, 2.13 and 2.14 Å; H at 2.06 Å; nearest metal Zn at 3.05 Å", "from_the_defect_Å": 2.06, "in_the_perfect_film": "O at 2.12, 2.14, 2.16, 2.17 and 2.17 Å; nearest metal In at 3.02 Å", "moved_from_there_Å": 0.27, "spin_in_s,_p_and_d": {"r²SCAN": "-0.009 0.006 0.018", "LAK": "-0.008 0.006 0.017", "HSE06": "-0.013 0.006 0.019"}, "isotropic_coupling_MHz": {"HSE06": -384}, "principal_values_MHz": {"HSE06": [-344, -402, -406]}}, {"nucleus": "¹¹⁵In of atom 18", "neighbours": "O at 2.06, 2.15, 2.15, 2.15 and 2.23 Å; nearest metal Zn at 3.01 Å", "from_the_defect_Å": 2.72, "in_the_perfect_film": "O at 2.04, 2.10, 2.12, 2.18 and 2.39 Å; nearest metal Zn at 2.95 Å", "moved_from_there_Å": 0.06, "spin_in_s,_p_and_d": {"r²SCAN": "-0.002 -0.003 0.000", "LAK": "-0.003 -0.004 0.000", "HSE06": "-0.003 -0.004 -0.001"}, "isotropic_coupling_MHz": {"HSE06": -67.8}, "principal_values_MHz": {"HSE06": [-65.8, -67.3, -70.4]}}, {"nucleus": "¹¹⁵In of atom 21", "neighbours": "O at 2.04, 2.05, 2.11, 2.20 and 2.36 Å; nearest metal Zn at 3.06 Å", "from_the_defect_Å": 4.36, "in_the_perfect_film": "O at 2.05, 2.05, 2.11, 2.20 and 2.39 Å; nearest metal Zn at 3.03 Å", "moved_from_there_Å": 0.09, "spin_in_s,_p_and_d": {"r²SCAN": "-0.001 0.000 0.001", "LAK": "-0.002 0.000 0.001", "HSE06": "-0.001 0.000 0.000"}, "isotropic_coupling_MHz": {"HSE06": -36.4}, "principal_values_MHz": {"HSE06": [-34.5, -36.8, -37.8]}}], "ESR_pattern's_standard_deviation_mT": {"whole": {"r²SCAN": 30.9, "LAK": 28.1, "HSE06": 42.8}, "without_the_nucleus_that_adds_most": {"r²SCAN": 14.6, "LAK": 14.9, "HSE06": 16.5}}, "run_times": ["r²SCAN single point with spin, and hyperfine couplings, in VASP (169 atoms): 2,194 s on 16 vCPUs (Intel Xeon).", "LAK single point with spin, and hyperfine couplings, in VASP (169 atoms): 1,832 s on 16 vCPUs (Intel Xeon).", "HSE06 single point with spin, and hyperfine couplings, in VASP (169 atoms): 4,606 s on 32 vCPUs (AMD EPYC)."]}